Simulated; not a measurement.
{"series": "XPS lines: F on the dangling bonds in a stack of SiO₂ on Si(001) (model 4)", "what_changes": "the site. The atom with the hole differs too, as each member says", "about": "These values are gathered from the members' own records, and the series may have further members that aren't given here. A pair of members is compared in the methods that have both. The methods disagree on it if two put it in opposite orders, each by more than any stated margin, and it's otherwise too close to tell if one is within that margin. Signs are counted likewise. A percentage is null where the mean size is within the margin. Agreement between methods doesn't show that they're right.", "quantities": [{"quantity": "the added atom's F 1s binding energy from the valence edge of Si, in eV, with the defect in charge 0", "methods_and_checks": ["XPS binding energies by ΔSCF in VASP 6.6.1, with plane waves to 420 eV and PAW potentials, in the screened hybrid HSE06, the meta-GGA r²SCAN and the GGA PBEsol, each self-consistent. A binding energy is the total energy with one core electron taken from one atom, less the ground state's, with the atoms held. The valence electrons relax about the hole. The hole is spherical and has no spin, and the other core electrons are frozen, so there are no multiplets, spin–orbit splittings, satellites or widths. The structures were relaxed beforehand in our DFT code's HSE06. The runs have the one k-point (¼, ¼, ¼). The electron leaves the cell, and the hole's periodic images are removed by this study's own solution of Komsa and Pasquarello's model, with the layers' calculated optical permittivities. That leaves a lone hole at its nearest interface, with the thick layer on each side going on for ever, and with any layer of under 8.5 Å between them as it is. No layer has free carriers. The defect has the lowest form that a search found near its site, from starts that were built by rule or proposed by learned potentials. It's named as it was built, and its bonds show what it became. Only a few of the added and near atoms have a hole. Most near ones were picked for a bond to an added atom or for the largest change of their potential in our DFT code, so they aren't typical. Each charge has the spin that a search for lower electronic states found in our DFT code, and keeps it with the hole. Of the charges that stayed at the defect, those given are up to three that HSE06 has lowest as the Fermi level crosses the gap of Si, with the one at its top, and the neutral one of a bare O vacancy. None under −4 was tried, and those over +4 only for some impurities and added protons. The defect's own images are removed by that model too, with static permittivities, and its cell is lined up with the clean stack at the far atoms. Each binding energy is calculated as a difference from the same line in a gas, and put on an absolute scale by the measured F 1s at 694.23 eV in HF (as given in Huang, J. Chem. Theory Comput., 20, 7990, 2024). A shift uses no measured value. The valence edge of Si is its bulk's, at the layer's middle in the clean stack, in each functional's own bands, and a crystal's includes spin–orbit coupling. Its distance from this cell's last filled level is our DFT code's, with r²SCAN's for PBEsol. A measurement from the Fermi level is higher by that level's height over the edge. Against measurements, this study's HSE06 values (r²SCAN's at metals) were off on average by 0.32 eV (28.4%) in 55 shifts of atoms at interfaces or defects (with the right sign in 50 of the 51 of 0.3 eV or more), 0.33 eV (12.1%) in 16 shifts between layers (with the right sign in 16 of the 16 of 0.3 eV or more) and 0.42 eV (42% of a typical shift of 1 eV) in 38 lines counted from another element's or from a metal's Fermi level. Our marks are 25% with nine right signs in ten for each of the first two groups, and 0.5 eV for the third. By those, the first misses. Without GeO₂'s values, whose miss led us to change Ge's PAW file, the first group was 0.29 eV (26.6%) off, and the first misses. 49 more measured values have no calculated one. A measured peak's assignment to a bonding is itself often inferred, and some were measured on another shell, as Ga's and Ge's 3d. As a test of the frozen core, HSE06's shifts between gas molecules were set against all-electron ΔSCF in PySCF: F 1s was, on average over 9 shifts, 0.05 eV (3%) off, mostly too large. Each value is one atom's, in one small model, and atoms of one bonding differ by a few tenths of an eV in a glass. The core is frozen but for the hole."], "members": [{"member": "a dangling bond on Si, backed by three O, with F (built at H124), 4.0 Å into the amorphous SiO₂ from interface 1: F281, added, with bonds to one Si", "HSE06": 686.17, "r²SCAN": 686.54, "PBEsol": 686.65}, {"member": "a dangling bond on Si, backed by three O, with F (built at H128), 2.6 Å into the amorphous SiO₂ from interface 1: F281, added, with bonds to one Si", "HSE06": 686.01, "r²SCAN": 686.39, "PBEsol": 686.47}], "agreement": {"margin": 0.1, "all methods": {"on_each_member's_sign": {"agree": 2, "disagree": 0}, "on_each_pair's_order": {"agree": 1, "disagree": 0}}, "r²SCAN against HSE06": {"on_each_member's_sign": {"agree": 2, "disagree": 0}, "on_each_pair's_order": {"agree": 1, "disagree": 0}, "mean_difference": 0.375, "mean_absolute_difference_as_percent_of_the_mean_size": 0.1, "mean_absolute_difference_in_changes_between_members_as_percent_of_their_mean_size": 6.2}, "PBEsol against HSE06": {"on_each_member's_sign": {"agree": 2, "disagree": 0}, "on_each_pair's_order": {"agree": 1, "disagree": 0}, "mean_difference": 0.47, "mean_absolute_difference_as_percent_of_the_mean_size": 0.1, "mean_absolute_difference_in_changes_between_members_as_percent_of_their_mean_size": 12.5}}}, {"quantity": "the change that the defect makes in an atom's O 1s binding energy, in eV, with the defect in charge 0", "methods_and_checks": ["XPS binding energies by ΔSCF in VASP 6.6.1, with plane waves to 420 eV and PAW potentials, in the screened hybrid HSE06, the meta-GGA r²SCAN and the GGA PBEsol, each self-consistent. A binding energy is the total energy with one core electron taken from one atom, less the ground state's, with the atoms held. The valence electrons relax about the hole. The hole is spherical and has no spin, and the other core electrons are frozen, so there are no multiplets, spin–orbit splittings, satellites or widths. The structures were relaxed beforehand in our DFT code's HSE06. The runs have the one k-point (¼, ¼, ¼). The electron leaves the cell, and the hole's periodic images are removed by this study's own solution of Komsa and Pasquarello's model, with the layers' calculated optical permittivities. That leaves a lone hole at its nearest interface, with the thick layer on each side going on for ever, and with any layer of under 8.5 Å between them as it is. No layer has free carriers. The defect has the lowest form that a search found near its site, from starts that were built by rule or proposed by learned potentials. It's named as it was built, and its bonds show what it became. Only a few of the added and near atoms have a hole. Most near ones were picked for a bond to an added atom or for the largest change of their potential in our DFT code, so they aren't typical. Each charge has the spin that a search for lower electronic states found in our DFT code, and keeps it with the hole. Of the charges that stayed at the defect, those given are up to three that HSE06 has lowest as the Fermi level crosses the gap of Si, with the one at its top, and the neutral one of a bare O vacancy. None under −4 was tried, and those over +4 only for some impurities and added protons. The defect's own images are removed by that model too, with static permittivities, and its cell is lined up with the clean stack at the far atoms. Each binding energy is calculated as a difference from the same line in a gas, and put on an absolute scale by the measured O 1s at 539.9 eV in H₂O (as given in Huang, J. Chem. Theory Comput., 20, 7990, 2024). A shift uses no measured value. The valence edge of Si is its bulk's, at the layer's middle in the clean stack, in each functional's own bands, and a crystal's includes spin–orbit coupling. Its distance from this cell's last filled level is our DFT code's, with r²SCAN's for PBEsol. A measurement from the Fermi level is higher by that level's height over the edge. Against measurements, this study's HSE06 values (r²SCAN's at metals) were off on average by 0.32 eV (28.4%) in 55 shifts of atoms at interfaces or defects (with the right sign in 50 of the 51 of 0.3 eV or more), 0.33 eV (12.1%) in 16 shifts between layers (with the right sign in 16 of the 16 of 0.3 eV or more) and 0.42 eV (42% of a typical shift of 1 eV) in 38 lines counted from another element's or from a metal's Fermi level. Our marks are 25% with nine right signs in ten for each of the first two groups, and 0.5 eV for the third. By those, the first misses. Without GeO₂'s values, whose miss led us to change Ge's PAW file, the first group was 0.29 eV (26.6%) off, and the first misses. 49 more measured values have no calculated one. A measured peak's assignment to a bonding is itself often inferred, and some were measured on another shell, as Ga's and Ge's 3d. Of the shifts in the first two groups, O's 12 were 0.50 eV (32.1%) off. As a test of the frozen core, HSE06's shifts between gas molecules were set against all-electron ΔSCF in PySCF: O 1s was, on average over 15 shifts, 0.02 eV (1%) off. Each value is one atom's, in one small model, and atoms of one bonding differ by a few tenths of an eV in a glass. The core is frozen but for the hole."], "members": [{"member": "a dangling bond on Si, backed by three O, with F (built at H124), 4.0 Å into the amorphous SiO₂ from interface 1: O270, 2.0 Å from the defect's centre, with bonds to two Si", "HSE06": 0.31, "r²SCAN": 0.29, "PBEsol": 0.28}, {"member": "a dangling bond on Si, backed by three O, with F (built at H128), 2.6 Å into the amorphous SiO₂ from interface 1: O212, 2.0 Å from the defect's centre, with bonds to two Si", "HSE06": 0.32, "r²SCAN": 0.31, "PBEsol": 0.3}], "agreement": {"margin": 0.1, "all methods": {"on_each_member's_sign": {"agree": 2, "disagree": 0}, "on_each_pair's_order": {"agree": 0, "disagree": 0, "too_close_to_tell": 1}}, "r²SCAN against HSE06": {"on_each_member's_sign": {"agree": 2, "disagree": 0}, "on_each_pair's_order": {"agree": 0, "disagree": 0, "too_close_to_tell": 1}, "mean_difference": -0.015, "mean_absolute_difference_as_percent_of_the_mean_size": 4.8, "mean_absolute_difference_in_changes_between_members_as_percent_of_their_mean_size": null}, "PBEsol against HSE06": {"on_each_member's_sign": {"agree": 2, "disagree": 0}, "on_each_pair's_order": {"agree": 0, "disagree": 0, "too_close_to_tell": 1}, "mean_difference": -0.025, "mean_absolute_difference_as_percent_of_the_mean_size": 7.9, "mean_absolute_difference_in_changes_between_members_as_percent_of_their_mean_size": null}}}, {"quantity": "the change that the defect makes in an atom's Si 2p binding energy, in eV, with the defect in charge 0", "methods_and_checks": ["XPS binding energies by ΔSCF in VASP 6.6.1, with plane waves to 420 eV and PAW potentials, in the screened hybrid HSE06, the meta-GGA r²SCAN and the GGA PBEsol, each self-consistent. A binding energy is the total energy with one core electron taken from one atom, less the ground state's, with the atoms held. The valence electrons relax about the hole. The hole is spherical and has no spin, and the other core electrons are frozen, so there are no multiplets, spin–orbit splittings, satellites or widths. The structures were relaxed beforehand in our DFT code's HSE06. The runs have the one k-point (¼, ¼, ¼). The electron leaves the cell, and the hole's periodic images are removed by this study's own solution of Komsa and Pasquarello's model, with the layers' calculated optical permittivities. That leaves a lone hole at its nearest interface, with the thick layer on each side going on for ever, and with any layer of under 8.5 Å between them as it is. No layer has free carriers. The defect has the lowest form that a search found near its site, from starts that were built by rule or proposed by learned potentials. It's named as it was built, and its bonds show what it became. Only a few of the added and near atoms have a hole. Most near ones were picked for a bond to an added atom or for the largest change of their potential in our DFT code, so they aren't typical. Each charge has the spin that a search for lower electronic states found in our DFT code, and keeps it with the hole. Of the charges that stayed at the defect, those given are up to three that HSE06 has lowest as the Fermi level crosses the gap of Si, with the one at its top, and the neutral one of a bare O vacancy. None under −4 was tried, and those over +4 only for some impurities and added protons. The defect's own images are removed by that model too, with static permittivities, and its cell is lined up with the clean stack at the far atoms. Each binding energy is calculated as a difference from the same line in a gas, and put on an absolute scale by the measured Si 2p at 107.3 eV in SiH₄ (as given in Ozaki, arXiv:1607.05544, 2016). A shift uses no measured value. The valence edge of Si is its bulk's, at the layer's middle in the clean stack, in each functional's own bands, and a crystal's includes spin–orbit coupling. Its distance from this cell's last filled level is our DFT code's, with r²SCAN's for PBEsol. A measurement from the Fermi level is higher by that level's height over the edge. Against measurements, this study's HSE06 values (r²SCAN's at metals) were off on average by 0.32 eV (28.4%) in 55 shifts of atoms at interfaces or defects (with the right sign in 50 of the 51 of 0.3 eV or more), 0.33 eV (12.1%) in 16 shifts between layers (with the right sign in 16 of the 16 of 0.3 eV or more) and 0.42 eV (42% of a typical shift of 1 eV) in 38 lines counted from another element's or from a metal's Fermi level. Our marks are 25% with nine right signs in ten for each of the first two groups, and 0.5 eV for the third. By those, the first misses. Without GeO₂'s values, whose miss led us to change Ge's PAW file, the first group was 0.29 eV (26.6%) off, and the first misses. 49 more measured values have no calculated one. A measured peak's assignment to a bonding is itself often inferred, and some were measured on another shell, as Ga's and Ge's 3d. Of the shifts in the first two groups, Si's 36 were 0.20 eV (10.8%) off. As a test of the frozen core, HSE06's shifts between gas molecules were set against all-electron ΔSCF in PySCF: Si 2p was, on average over 5 shifts, 0.26 eV (12%) too large. Each value is one atom's, in one small model, and atoms of one bonding differ by a few tenths of an eV in a glass. The core is frozen but for the hole."], "members": [{"member": "a dangling bond on Si, backed by three O, with F (built at H124), 4.0 Å into the amorphous SiO₂ from interface 1: Si123, bonded to the added F, with bonds to three O and one F", "HSE06": 0.93, "r²SCAN": 0.92, "PBEsol": 0.85}, {"member": "a dangling bond on Si, backed by three O, with F (built at H128), 2.6 Å into the amorphous SiO₂ from interface 1: Si127, bonded to the added F, with bonds to three O and one F", "HSE06": 0.97, "r²SCAN": 0.95, "PBEsol": 0.88}], "agreement": {"margin": 0.1, "all methods": {"on_each_member's_sign": {"agree": 2, "disagree": 0}, "on_each_pair's_order": {"agree": 0, "disagree": 0, "too_close_to_tell": 1}}, "r²SCAN against HSE06": {"on_each_member's_sign": {"agree": 2, "disagree": 0}, "on_each_pair's_order": {"agree": 0, "disagree": 0, "too_close_to_tell": 1}, "mean_difference": -0.015, "mean_absolute_difference_as_percent_of_the_mean_size": 1.6, "mean_absolute_difference_in_changes_between_members_as_percent_of_their_mean_size": null}, "PBEsol against HSE06": {"on_each_member's_sign": {"agree": 2, "disagree": 0}, "on_each_pair's_order": {"agree": 0, "disagree": 0, "too_close_to_tell": 1}, "mean_difference": -0.085, "mean_absolute_difference_as_percent_of_the_mean_size": 8.9, "mean_absolute_difference_in_changes_between_members_as_percent_of_their_mean_size": null}}}]}